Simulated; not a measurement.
{"material": "amorphous SiSnO₄ on GaN", "family": "amorphous insulators on GaN and silicon carbide", "design": {"channel": "GaN", "host": "Sn", "guest": "Si", "share": 0.5, "nitrogen": 0}, "what": "one periodic stack of amorphous SiSnO₄ and GaN(0001), with two interfaces", "formula": "Ga120Sn20H18N120O89Si20", "method": "Quenched from the melt with the learned potential PET-MAD, and partly relaxed in r²SCAN with the channel's inner planes held. The barriers use this stack's line-up, HSE06 edges for the channel, and dielectric-dependent PBE0 edges for the vibrating glass. The channel is two mirrored halves, whose backs are capped with hydrogen and face each other across a gap.", "check_against_measurements": {"summary": "Barriers for holes were compared with 18 photoemission values from three groups, mostly of simple oxides on GaN. A change of insulator within one group's values was 0.63 eV off, against 1.03 eV for predicting no change, but among the metal oxides alone it was hardly better than predicting no change. Barriers for electrons failed the same check (1.6 eV off, no better than no change), and oxynitrides, the interface's own dipole and the other properties are unchecked.", "properties": {"barrier for holes": {"bar": "missed, with an error in a change of 0.63 eV, where 0.5 was allowed and predicting no change gives 1.03", "least_change_taken_as_resolved": "0.65 eV"}}, "failed": {"barrier for electrons": "an error in a change of 1.63 eV, against a bar of 0.50 and 1.60 for predicting no change"}}, "caveats": ["The hybrid's gaps of these glasses can miss those of real films by about 2 eV either way. Silica's is 9.9 eV against a measured 8.9 (Afanas'ev and Stesmans, 2000), and MgO's barriers on GaN are 2.3 eV for holes and 0.1 for electrons, against a measured 1.2 and 2.8 (Supardan and colleagues, 2019)."], "caution": "Some of these results are doubtful; see the notes after them.", "against_photoemission": "This very pair wasn't compared. In the check's SiO₂ on GaN, the barrier for holes is within 0.1 eV of the median of 2 series of measurements (whose values span 1.2 eV). This design may miss by another amount.", "quench_ps": 13.8, "barriers_ev": {"electrons": -0.251, "holes": 2.652}, "r2scan_gap_at_one_k_point_ev": 1.481, "largest_force_left_ev_angstrom": 0.037, "structure_from_learned_potential": {"lattice_angstrom": [[9.567, 5.524, 0.0], [-9.567, 5.524, 0.0], [0.0, 0.0, 49.519]], "sites_fractional": [["Ga", 0.0018, 0.5003, 0.5657], ["Ga", 0.1701, 0.8358, 0.5674], ["Ga", 0.995, 0.9925, 0.5706], ["Ga", 0.1674, 0.3348, 0.5682], ["Ga", 0.3346, 0.6675, 0.565], ["Ga", 0.343, 0.1747, 0.5688], ["Ga", 0.5075, 0.5101, 0.5678], ["Ga", 0.6676, 0.8363, 0.5653], ["Ga", 0.5011, 0.0, 0.5657], ["Ga", 0.6704, 0.3346, 0.5652], ["Ga", 0.8341, 0.6651, 0.5644], ["Ga", 0.8367, 0.1693, 0.5674], ["N", 0.1679, 0.6673, 0.5533], ["N", 0.3357, 0.0065, 0.5539], ["N", 0.1672, 0.164, 0.5572], ["N", 0.3363, 0.5004, 0.5544], ["N", 0.5, 0.8327, 0.5525], ["N", 0.5063, 0.3423, 0.5541], ["N", 0.667, 0.6688, 0.552], ["N", 0.838, 0.0048, 0.5541], ["N", 0.6675, 0.1666, 0.5535], ["N", 0.8343, 0.4988, 0.5524], ["N", 0.0044, 0.8345, 0.5539], ["N", 0.0039, 0.334, 0.5532], ["Ga", 0.1665, 0.6669, 0.5142], ["Ga", 0.3334, 0.0012, 0.5147], ["Ga", 0.1661, 0.1653, 0.5161], ["Ga", 0.3338, 0.4996, 0.5147], ["Ga", 0.5004, 0.8332, 0.5137], ["Ga", 0.5006, 0.3348, 0.5146], ["Ga", 0.6658, 0.6663, 0.5137], ["Ga", 0.8349, 0.0012, 0.5149], ["Ga", 0.6671, 0.1663, 0.5142], ["Ga", 0.8334, 0.4999, 0.5136], ["Ga", 0.0012, 0.8345, 0.5147], ["Ga", 0.0006, 0.3331, 0.5144], ["N", 0.0, 0.5, 0.5012], ["N", 0.1667, 0.8333, 0.5012], ["N", 0.0, 0.0, 0.5012], ["N", 0.1667, 0.3333, 0.5012], ["N", 0.3333, 0.6667, 0.5012], ["N", 0.3333, 0.1667, 0.5012], ["N", 0.5, 0.5, 0.5012], ["N", 0.6667, 0.8333, 0.5012], ["N", 0.5, 0.0, 0.5012], ["N", 0.6667, 0.3333, 0.5012], ["N", 0.8333, 0.6667, 0.5012], ["N", 0.8333, 0.1667, 0.5012], ["Ga", 0.0, 0.5, 0.4617], ["Ga", 0.1667, 0.8333, 0.4617], ["Ga", 0.0, 0.0, 0.4617], ["Ga", 0.1667, 0.3333, 0.4617], ["Ga", 0.3333, 0.6667, 0.4617], ["Ga", 0.3333, 0.1667, 0.4617], ["Ga", 0.5, 0.5, 0.4617], ["Ga", 0.6667, 0.8333, 0.4617], ["Ga", 0.5, 0.0, 0.4617], ["Ga", 0.6667, 0.3333, 0.4617], ["Ga", 0.8333, 0.6667, 0.4617], ["Ga", 0.8333, 0.1667, 0.4617], ["N", 0.1667, 0.6667, 0.4488], ["N", 0.3333, 1.0, 0.4488], ["N", 0.1667, 0.1667, 0.4488], ["N", 0.3333, 0.5, 0.4488], ["N", 0.5, 0.8333, 0.4488], ["N", 0.5, 0.3333, 0.4488], ["N", 0.6667, 0.6667, 0.4488], ["N", 0.8333, 1.0, 0.4488], ["N", 0.6667, 0.1667, 0.4488], ["N", 0.8333, 0.5, 0.4488], ["N", 0.0, 0.8333, 0.4488], ["N", 1.0, 0.3333, 0.4488], ["Ga", 0.1667, 0.6667, 0.4093], ["Ga", 0.3333, 1.0, 0.4093], ["Ga", 0.1667, 0.1667, 0.4093], ["Ga", 0.3333, 0.5, 0.4093], ["Ga", 0.5, 0.8333, 0.4093], ["Ga", 0.5, 0.3333, 0.4093], ["Ga", 0.6667, 0.6667, 0.4093], ["Ga", 0.8333, 1.0, 0.4093], ["Ga", 0.6667, 0.1667, 0.4093], ["Ga", 0.8333, 0.5, 0.4093], ["Ga", 0.0, 0.8333, 0.4093], ["Ga", 1.0, 0.3333, 0.4093], ["N", 0.0, 0.5, 0.3963], ["N", 0.1667, 0.8333, 0.3963], ["N", 0.0, 0.0, 0.3963], ["N", 0.1667, 0.3333, 0.3963], ["N", 0.3333, 0.6667, 0.3963], ["N", 0.3333, 0.1667, 0.3963], ["N", 0.5, 0.5, 0.3963], ["N", 0.6667, 0.8333, 0.3963], ["N", 0.5, 0.0, 0.3963], ["N", 0.6667, 0.3333, 0.3963], ["N", 0.8333, 0.6667, 0.3963], ["N", 0.8333, 0.1667, 0.3963], ["Ga", 0.0, 0.5, 0.3568], ["Ga", 0.1667, 0.8333, 0.3568], ["Ga", 0.0, 0.0, 0.3568], ["Ga", 0.1667, 0.3333, 0.3568], ["Ga", 0.3333, 0.6667, 0.3568], ["Ga", 0.3333, 0.1667, 0.3568], ["Ga", 0.5, 0.5, 0.3568], ["Ga", 0.6667, 0.8333, 0.3568], ["Ga", 0.5, 0.0, 0.3568], ["Ga", 0.6667, 0.3333, 0.3568], ["Ga", 0.8333, 0.6667, 0.3568], ["Ga", 0.8333, 0.1667, 0.3568], ["N", 0.1667, 0.6667, 0.3439], ["N", 0.3333, 1.0, 0.3439], ["N", 0.1667, 0.1667, 0.3439], ["N", 0.3333, 0.5, 0.3439], ["N", 0.5, 0.8333, 0.3439], ["N", 0.5, 0.3333, 0.3439], ["N", 0.6667, 0.6667, 0.3439], ["N", 0.8333, 1.0, 0.3439], ["N", 0.6667, 0.1667, 0.3439], ["N", 0.8333, 0.5, 0.3439], ["N", 0.0, 0.8333, 0.3439], ["N", 1.0, 0.3333, 0.3439], ["H", 0.3333, 1.0, 0.3233], ["H", 0.1667, 0.1667, 0.3233], ["H", 0.3333, 0.5, 0.3233], ["H", 0.5, 0.8333, 0.3233], ["H", 0.6667, 0.6667, 0.3233], ["H", 0.6667, 0.1667, 0.3233], ["H", 0.8333, 0.5, 0.3233], ["H", 0.0, 0.8333, 0.3233], ["H", 1.0, 0.3333, 0.3233], ["Ga", 0.0031, 0.5022, 0.0004], ["Ga", 0.1718, 0.8413, 0.0023], ["Ga", 0.9969, 0.0017, 0.9975], ["Ga", 0.1651, 0.3326, 0.0014], ["Ga", 0.3371, 0.6682, 0.0027], ["Ga", 0.3348, 0.1686, 0.0005], ["Ga", 0.4995, 0.501, 0.9987], ["Ga", 0.6643, 0.831, 0.9978], ["Ga", 0.5047, 0.0025, 0.002], ["Ga", 0.6691, 0.3322, 0.9991], ["Ga", 0.8368, 0.6673, 0.9979], ["Ga", 0.8345, 0.1667, 0.9979], ["N", 0.1685, 0.6699, 0.0129], ["N", 0.3369, 0.0037, 0.0149], ["N", 0.1652, 0.1653, 0.0126], ["N", 0.3343, 0.5007, 0.0142], ["N", 0.5015, 0.8337, 0.0136], ["N", 0.503, 0.3364, 0.0122], ["N", 0.6687, 0.6661, 0.0115], ["N", 0.8293, 0.9975, 0.0122], ["N", 0.672, 0.1689, 0.0132], ["N", 0.8364, 0.5012, 0.0127], ["N", 0.0016, 0.8371, 0.0118], ["N", 0.999, 0.3351, 0.0129], ["Ga", 0.1665, 0.6667, 0.0527], ["Ga", 0.3342, 0.0009, 0.0532], ["Ga", 0.1659, 0.1655, 0.052], ["Ga", 0.3339, 0.4996, 0.0529], ["Ga", 0.5013, 0.8338, 0.0527], ["Ga", 0.5008, 0.3341, 0.0517], ["Ga", 0.6671, 0.6668, 0.0512], ["Ga", 0.8325, 0.9996, 0.0513], ["Ga", 0.6685, 0.1677, 0.0522], ["Ga", 0.8334, 0.5003, 0.0519], ["Ga", 0.9993, 0.8341, 0.0517], ["Ga", 0.9991, 0.333, 0.0522], ["N", 0.0, 0.5, 0.0654], ["N", 0.1667, 0.8333, 0.0654], ["N", 0.0, 0.0, 0.0654], ["N", 0.1667, 0.3333, 0.0654], ["N", 0.3333, 0.6667, 0.0654], ["N", 0.3333, 0.1667, 0.0654], ["N", 0.5, 0.5, 0.0654], ["N", 0.6667, 0.8333, 0.0654], ["N", 0.5, 0.0, 0.0654], ["N", 0.6667, 0.3333, 0.0654], ["N", 0.8333, 0.6667, 0.0654], ["N", 0.8333, 0.1667, 0.0654], ["Ga", 0.0, 0.5, 0.1049], ["Ga", 0.1667, 0.8333, 0.1049], ["Ga", 0.0, 0.0, 0.1049], ["Ga", 0.1667, 0.3333, 0.1049], ["Ga", 0.3333, 0.6667, 0.1049], ["Ga", 0.3333, 0.1667, 0.1049], ["Ga", 0.5, 0.5, 0.1049], ["Ga", 0.6667, 0.8333, 0.1049], ["Ga", 0.5, 0.0, 0.1049], ["Ga", 0.6667, 0.3333, 0.1049], ["Ga", 0.8333, 0.6667, 0.1049], ["Ga", 0.8333, 0.1667, 0.1049], ["N", 0.1667, 0.6667, 0.1178], ["N", 0.3333, 1.0, 0.1178], ["N", 0.1667, 0.1667, 0.1178], ["N", 0.3333, 0.5, 0.1178], ["N", 0.5, 0.8333, 0.1178], ["N", 0.5, 0.3333, 0.1178], ["N", 0.6667, 0.6667, 0.1178], ["N", 0.8333, 1.0, 0.1178], ["N", 0.6667, 0.1667, 0.1178], ["N", 0.8333, 0.5, 0.1178], ["N", 0.0, 0.8333, 0.1178], ["N", 1.0, 0.3333, 0.1178], ["Ga", 0.1667, 0.6667, 0.1573], ["Ga", 0.3333, 1.0, 0.1573], ["Ga", 0.1667, 0.1667, 0.1573], ["Ga", 0.3333, 0.5, 0.1573], ["Ga", 0.5, 0.8333, 0.1573], ["Ga", 0.5, 0.3333, 0.1573], ["Ga", 0.6667, 0.6667, 0.1573], ["Ga", 0.8333, 1.0, 0.1573], ["Ga", 0.6667, 0.1667, 0.1573], ["Ga", 0.8333, 0.5, 0.1573], ["Ga", 0.0, 0.8333, 0.1573], ["Ga", 1.0, 0.3333, 0.1573], ["N", 0.0, 0.5, 0.1703], ["N", 0.1667, 0.8333, 0.1703], ["N", 0.0, 0.0, 0.1703], ["N", 0.1667, 0.3333, 0.1703], ["N", 0.3333, 0.6667, 0.1703], ["N", 0.3333, 0.1667, 0.1703], ["N", 0.5, 0.5, 0.1703], ["N", 0.6667, 0.8333, 0.1703], ["N", 0.5, 0.0, 0.1703], ["N", 0.6667, 0.3333, 0.1703], ["N", 0.8333, 0.6667, 0.1703], ["N", 0.8333, 0.1667, 0.1703], ["Ga", 0.0, 0.5, 0.2098], ["Ga", 0.1667, 0.8333, 0.2098], ["Ga", 0.0, 0.0, 0.2098], ["Ga", 0.1667, 0.3333, 0.2098], ["Ga", 0.3333, 0.6667, 0.2098], ["Ga", 0.3333, 0.1667, 0.2098], ["Ga", 0.5, 0.5, 0.2098], ["Ga", 0.6667, 0.8333, 0.2098], ["Ga", 0.5, 0.0, 0.2098], ["Ga", 0.6667, 0.3333, 0.2098], ["Ga", 0.8333, 0.6667, 0.2098], ["Ga", 0.8333, 0.1667, 0.2098], ["N", 0.1667, 0.6667, 0.2227], ["N", 0.3333, 1.0, 0.2227], ["N", 0.1667, 0.1667, 0.2227], ["N", 0.3333, 0.5, 0.2227], ["N", 0.5, 0.8333, 0.2227], ["N", 0.5, 0.3333, 0.2227], ["N", 0.6667, 0.6667, 0.2227], ["N", 0.8333, 1.0, 0.2227], ["N", 0.6667, 0.1667, 0.2227], ["N", 0.8333, 0.5, 0.2227], ["N", 0.0, 0.8333, 0.2227], ["N", 1.0, 0.3333, 0.2227], ["H", 0.3333, 1.0, 0.2433], ["H", 0.1667, 0.1667, 0.2433], ["H", 0.3333, 0.5, 0.2433], ["H", 0.5, 0.8333, 0.2433], ["H", 0.6667, 0.6667, 0.2433], ["H", 0.6667, 0.1667, 0.2433], ["H", 0.8333, 0.5, 0.2433], ["H", 0.0, 0.8333, 0.2433], ["H", 1.0, 0.3333, 0.2433], ["Si", 0.3135, 0.4863, 0.953], ["Si", 0.0138, 0.162, 0.7693], ["O", 0.3711, 0.5195, 0.7737], ["O", 0.9506, 0.934, 0.6064], ["O", 0.6515, 0.4573, 0.8602], ["O", 0.5478, 0.2453, 0.704], ["O", 0.4254, 0.2732, 0.7655], ["O", 0.4414, 0.4427, 0.8289], ["O", 0.8674, 0.1744, 0.9619], ["O", 0.9003, 0.9876, 0.7666], ["Sn", 0.8037, 0.3974, 0.8786], ["Sn", 0.192, 0.6932, 0.9442], ["O", 0.8969, 0.7454, 0.8698], ["Sn", 0.0913, 0.3646, 0.9025], ["O", 0.3799, 0.7292, 0.6916], ["O", 0.7785, 0.2152, 0.7333], ["Sn", 0.4298, 0.5918, 0.8101], ["O", 0.971, 0.0017, 0.9613], ["O", 0.4824, 0.9624, 0.6015], ["O", 0.6605, 0.9753, 0.8462], ["O", 0.9046, 0.4953, 0.7021], ["Si", 0.4793, 0.3969, 0.857], ["O", 0.1406, 0.2814, 0.8721], ["O", 0.823, 0.39, 0.7973], ["O", 0.2962, 0.0683, 0.8022], ["O", 0.4073, 0.2298, 0.6039], ["O", 0.0197, 0.2162, 0.7386], ["Sn", 0.7276, 0.3479, 0.7202], ["O", 0.8277, 0.2337, 0.8334], ["O", 0.9357, 0.4047, 0.9094], ["O", 0.3154, 0.6382, 0.9637], ["Si", 0.0412, 0.581, 0.7246], ["O", 0.1952, 0.4447, 0.6632], ["O", 0.8035, 0.0032, 0.7175], ["O", 0.5367, 0.1118, 0.8303], ["O", 0.8368, 0.2018, 0.6035], ["O", 0.6798, 0.8259, 0.6012], ["Si", 0.6712, 0.1276, 0.8457], ["O", 0.3296, 0.6783, 0.6044], ["O", 0.6895, 0.4673, 0.744], ["O", 0.6831, 0.1962, 0.8757], ["O", 0.4979, 0.0109, 0.9656], ["Sn", 0.7527, 0.786, 0.7886], ["O", 0.9662, 0.4823, 0.6016], ["O", 0.2777, 0.492, 0.9212], ["O", 0.7691, 0.9669, 0.9258], ["O", 0.7236, 0.7143, 0.6419], ["Sn", 0.0117, 0.4383, 0.6737], ["O", 0.2248, 0.863, 0.9646], ["O", 0.1995, 0.5594, 0.8805], ["Si", 0.847, 0.3416, 0.6154], ["O", 0.3139, 0.9339, 0.8709], ["O", 0.4545, 0.5608, 0.6552], ["O", 0.504, 0.1586, 0.6456], ["Sn", 0.3409, 0.0612, 0.84], ["O", 0.8575, 0.363, 0.6475], ["O", 0.9465, 0.228, 0.7888], ["O", 0.2309, 0.1057, 0.6928], ["O", 0.5833, 0.7785, 0.8021], ["Sn", 0.7101, 0.6322, 0.8857], ["Si", 0.8455, 0.9075, 0.7355], ["Si", 0.5822, 0.5673, 0.6362], ["O", 0.204, 0.8306, 0.6034], ["O", 0.9609, 0.5296, 0.7529], ["Si", 0.2832, 0.7738, 0.6744], ["O", 0.9325, 0.247, 0.6896], ["O", 0.1473, 0.771, 0.8291], ["O", 0.6106, 0.7969, 0.9627], ["Si", 0.751, 0.9009, 0.852], ["O", 0.3387, 0.1399, 0.9644], ["O", 0.1755, 0.3568, 0.965], ["Sn", 0.9895, 0.8078, 0.8349], ["O", 0.3878, 0.2323, 0.8617], ["O", 0.7996, 0.6588, 0.5999], ["O", 0.683, 0.6973, 0.9201], ["O", 0.125, 0.0078, 0.846], ["O", 0.7601, 0.4993, 0.9074], ["O", 0.1601, 0.179, 0.7783], ["O", 0.8717, 0.9924, 0.8729], ["Sn", 0.1562, 0.937, 0.7172], ["Si", 0.2824, 0.1353, 0.7746], ["O", 0.1259, 0.6506, 0.6682], ["O", 0.7204, 0.7626, 0.7478], ["Sn", 0.8205, 0.5393, 0.7778], ["Si", 0.3436, 0.8354, 0.614], ["Sn", 0.0716, 0.0824, 0.8801], ["O", 0.4958, 0.7738, 0.9125], ["O", 0.362, 0.8356, 0.646], ["Si", 0.8859, 0.1746, 0.7185], ["O", 0.082, 0.4533, 0.8164], ["O", 0.47, 0.4951, 0.882], ["Si", 0.3697, 0.0223, 0.9538], ["O", 0.1327, 0.5078, 0.7138], ["O", 0.1716, 0.3546, 0.605], ["Sn", 0.3243, 0.5345, 0.6966], ["O", 0.6326, 0.744, 0.8637], ["O", 0.8593, 0.6612, 0.9618], ["O", 0.3536, 0.6552, 0.8405], ["O", 0.2388, 0.0166, 0.7516], ["Sn", 0.3049, 0.5078, 0.6263], ["O", 0.6484, 0.5641, 0.7862], ["O", 0.9604, 0.8859, 0.7205], ["O", 0.1392, 0.9843, 0.9027], ["Sn", 0.4051, 0.1238, 0.6793], ["Si", 0.6402, 0.8099, 0.9307], ["Sn", 0.8312, 0.4913, 0.944], ["Si", 0.7999, 0.7957, 0.6127], ["Sn", 0.4992, 0.4675, 0.7552], ["O", 0.1657, 0.7566, 0.9097], ["Si", 0.5383, 0.2803, 0.6237], ["O", 0.6913, 0.3298, 0.9627], ["O", 0.5846, 0.4232, 0.6411], ["O", 0.3042, 0.9188, 0.6893], ["Sn", 0.1396, 0.6011, 0.8443], ["O", 0.9109, 0.734, 0.7957], ["O", 0.4561, 0.4969, 0.9625], ["Si", 0.9057, 0.0777, 0.9433], ["O", 0.3706, 0.0077, 0.9217], ["O", 0.835, 0.8756, 0.826], ["O", 0.4303, 0.4723, 0.7174], ["O", 0.6829, 0.32, 0.6054], ["Si", 0.9232, 0.3327, 0.8088], ["O", 0.4928, 0.5359, 0.6066], ["O", 0.1215, 0.7454, 0.7222], ["O", 0.0223, 0.5332, 0.9606], ["Si", 0.246, 0.9254, 0.9], ["O", 0.0196, 0.1701, 0.9186], ["O", 0.9392, 0.5268, 0.8533], ["Sn", 0.4141, 0.6442, 0.8813]]}, "structure_after_r2scan": {"lattice_angstrom": [[9.567, 5.524, 0.0], [-9.567, 5.524, 0.0], [0.0, 0.0, 49.519]], "sites_fractional": [["Ga", 0.0004, 0.4994, 0.5658], ["Ga", 0.169, 0.835, 0.5672], ["Ga", 0.9934, 0.9908, 0.5705], ["Ga", 0.1657, 0.3329, 0.5678], ["Ga", 0.3334, 0.667, 0.5648], ["Ga", 0.3414, 0.1731, 0.5684], ["Ga", 0.5059, 0.5089, 0.5673], ["Ga", 0.6666, 0.8355, 0.5653], ["Ga", 0.4999, 0.9988, 0.5657], ["Ga", 0.6688, 0.3334, 0.5649], ["Ga", 0.8327, 0.664, 0.5644], ["Ga", 0.8354, 0.1684, 0.5674], ["N", 0.1666, 0.6664, 0.5535], ["N", 0.3348, 0.0053, 0.5539], ["N", 0.1658, 0.1625, 0.5572], ["N", 0.3348, 0.4998, 0.5545], ["N", 0.4992, 0.8318, 0.5526], ["N", 0.5051, 0.3413, 0.5541], ["N", 0.6661, 0.6681, 0.552], ["N", 0.8369, 0.004, 0.5542], ["N", 0.6664, 0.1658, 0.5536], ["N", 0.8332, 0.4978, 0.5526], ["N", 0.0029, 0.8332, 0.554], ["N", 0.0026, 0.3333, 0.5533], ["Ga", 0.1662, 0.6668, 0.5141], ["Ga", 0.3333, 0.001, 0.5146], ["Ga", 0.1658, 0.1651, 0.5159], ["Ga", 0.3335, 0.4996, 0.5145], ["Ga", 0.5003, 0.8332, 0.5136], ["Ga", 0.5006, 0.3348, 0.5143], ["Ga", 0.6659, 0.6665, 0.5136], ["Ga", 0.8348, 0.0012, 0.5148], ["Ga", 0.667, 0.1662, 0.5141], ["Ga", 0.8334, 0.4998, 0.5136], ["Ga", 0.0011, 0.8343, 0.5146], ["Ga", 0.0004, 0.333, 0.5143], ["N", 0.0, 0.5, 0.5012], ["N", 0.1667, 0.8333, 0.5012], ["N", 0.0, 0.0, 0.5012], ["N", 0.1667, 0.3333, 0.5012], ["N", 0.3333, 0.6667, 0.5012], ["N", 0.3333, 0.1667, 0.5012], ["N", 0.5, 0.5, 0.5012], ["N", 0.6667, 0.8333, 0.5012], ["N", 0.5, 0.0, 0.5012], ["N", 0.6667, 0.3333, 0.5012], ["N", 0.8333, 0.6667, 0.5012], ["N", 0.8333, 0.1667, 0.5012], ["Ga", 0.0, 0.5, 0.4617], ["Ga", 0.1667, 0.8333, 0.4617], ["Ga", 0.0, 0.0, 0.4617], ["Ga", 0.1667, 0.3333, 0.4617], ["Ga", 0.3333, 0.6667, 0.4617], ["Ga", 0.3333, 0.1667, 0.4617], ["Ga", 0.5, 0.5, 0.4617], ["Ga", 0.6667, 0.8333, 0.4617], ["Ga", 0.5, 0.0, 0.4617], ["Ga", 0.6667, 0.3333, 0.4617], ["Ga", 0.8333, 0.6667, 0.4617], ["Ga", 0.8333, 0.1667, 0.4617], ["N", 0.1667, 0.6667, 0.4488], ["N", 0.3333, 1.0, 0.4488], ["N", 0.1667, 0.1667, 0.4488], ["N", 0.3333, 0.5, 0.4488], ["N", 0.5, 0.8333, 0.4488], ["N", 0.5, 0.3333, 0.4488], ["N", 0.6667, 0.6667, 0.4488], ["N", 0.8333, 1.0, 0.4488], ["N", 0.6667, 0.1667, 0.4488], ["N", 0.8333, 0.5, 0.4488], ["N", 0.0, 0.8333, 0.4488], ["N", 1.0, 0.3333, 0.4488], ["Ga", 0.1667, 0.6667, 0.4093], ["Ga", 0.3333, 1.0, 0.4093], ["Ga", 0.1667, 0.1667, 0.4093], ["Ga", 0.3333, 0.5, 0.4093], ["Ga", 0.5, 0.8333, 0.4093], ["Ga", 0.5, 0.3333, 0.4093], ["Ga", 0.6667, 0.6667, 0.4093], ["Ga", 0.8333, 1.0, 0.4093], ["Ga", 0.6667, 0.1667, 0.4093], ["Ga", 0.8333, 0.5, 0.4093], ["Ga", 0.0, 0.8333, 0.4093], ["Ga", 1.0, 0.3333, 0.4093], ["N", 0.0, 0.5, 0.3963], ["N", 0.1667, 0.8333, 0.3963], ["N", 0.0, 0.0, 0.3963], ["N", 0.1667, 0.3333, 0.3963], ["N", 0.3333, 0.6667, 0.3963], ["N", 0.3333, 0.1667, 0.3963], ["N", 0.5, 0.5, 0.3963], ["N", 0.6667, 0.8333, 0.3963], ["N", 0.5, 0.0, 0.3963], ["N", 0.6667, 0.3333, 0.3963], ["N", 0.8333, 0.6667, 0.3963], ["N", 0.8333, 0.1667, 0.3963], ["Ga", 0.0, 0.5, 0.3568], ["Ga", 0.1667, 0.8333, 0.3568], ["Ga", 0.0, 0.0, 0.3568], ["Ga", 0.1667, 0.3333, 0.3568], ["Ga", 0.3333, 0.6667, 0.3568], ["Ga", 0.3333, 0.1667, 0.3568], ["Ga", 0.5, 0.5, 0.3568], ["Ga", 0.6667, 0.8333, 0.3568], ["Ga", 0.5, 0.0, 0.3568], ["Ga", 0.6667, 0.3333, 0.3568], ["Ga", 0.8333, 0.6667, 0.3568], ["Ga", 0.8333, 0.1667, 0.3568], ["N", 0.1667, 0.6667, 0.3439], ["N", 0.3333, 1.0, 0.3439], ["N", 0.1667, 0.1667, 0.3439], ["N", 0.3333, 0.5, 0.3439], ["N", 0.5, 0.8333, 0.3439], ["N", 0.5, 0.3333, 0.3439], ["N", 0.6667, 0.6667, 0.3439], ["N", 0.8333, 1.0, 0.3439], ["N", 0.6667, 0.1667, 0.3439], ["N", 0.8333, 0.5, 0.3439], ["N", 0.0, 0.8333, 0.3439], ["N", 1.0, 0.3333, 0.3439], ["H", 0.3333, 1.0, 0.3233], ["H", 0.1667, 0.1667, 0.3233], ["H", 0.3333, 0.5, 0.3233], ["H", 0.5, 0.8333, 0.3233], ["H", 0.6667, 0.6667, 0.3233], ["H", 0.6667, 0.1667, 0.3233], ["H", 0.8333, 0.5, 0.3233], ["H", 0.0, 0.8333, 0.3233], ["H", 1.0, 0.3333, 0.3233], ["Ga", 0.9987, 0.4998, 0.0006], ["Ga", 0.1703, 0.8389, 0.0024], ["Ga", 0.9954, 0.9999, 0.9978], ["Ga", 0.1628, 0.3306, 0.0015], ["Ga", 0.3346, 0.6656, 0.0023], ["Ga", 0.3321, 0.1658, 0.0003], ["Ga", 0.4969, 0.4989, 0.999], ["Ga", 0.662, 0.8285, 0.9976], ["Ga", 0.503, 0.0013, 0.0018], ["Ga", 0.6654, 0.3304, 0.9999], ["Ga", 0.8339, 0.6687, 0.9998], ["Ga", 0.8333, 0.1639, 0.9976], ["N", 0.1661, 0.667, 0.0126], ["N", 0.3353, 0.0017, 0.0148], ["N", 0.1637, 0.1638, 0.0126], ["N", 0.332, 0.4991, 0.0141], ["N", 0.4994, 0.8318, 0.0131], ["N", 0.4993, 0.3338, 0.0123], ["N", 0.6647, 0.6644, 0.0121], ["N", 0.8274, 0.9954, 0.0121], ["N", 0.671, 0.1676, 0.0129], ["N", 0.8337, 0.5004, 0.0129], ["N", 0.0015, 0.8366, 0.0123], ["N", 0.9965, 0.3332, 0.0126], ["Ga", 0.1664, 0.6664, 0.0527], ["Ga", 0.3341, 0.0009, 0.0533], ["Ga", 0.1659, 0.1654, 0.0521], ["Ga", 0.3336, 0.4996, 0.0529], ["Ga", 0.501, 0.8336, 0.0525], ["Ga", 0.5, 0.3337, 0.0519], ["Ga", 0.666, 0.6666, 0.0517], ["Ga", 0.832, 0.9992, 0.0515], ["Ga", 0.6684, 0.1673, 0.0521], ["Ga", 0.8331, 0.5001, 0.0523], ["Ga", 0.9997, 0.8345, 0.0521], ["Ga", 0.9987, 0.3327, 0.0522], ["N", 0.0, 0.5, 0.0654], ["N", 0.1667, 0.8333, 0.0654], ["N", 0.0, 0.0, 0.0654], ["N", 0.1667, 0.3333, 0.0654], ["N", 0.3333, 0.6667, 0.0654], ["N", 0.3333, 0.1667, 0.0654], ["N", 0.5, 0.5, 0.0654], ["N", 0.6667, 0.8333, 0.0654], ["N", 0.5, 0.0, 0.0654], ["N", 0.6667, 0.3333, 0.0654], ["N", 0.8333, 0.6667, 0.0654], ["N", 0.8333, 0.1667, 0.0654], ["Ga", 0.0, 0.5, 0.1049], ["Ga", 0.1667, 0.8333, 0.1049], ["Ga", 0.0, 0.0, 0.1049], ["Ga", 0.1667, 0.3333, 0.1049], ["Ga", 0.3333, 0.6667, 0.1049], ["Ga", 0.3333, 0.1667, 0.1049], ["Ga", 0.5, 0.5, 0.1049], ["Ga", 0.6667, 0.8333, 0.1049], ["Ga", 0.5, 0.0, 0.1049], ["Ga", 0.6667, 0.3333, 0.1049], ["Ga", 0.8333, 0.6667, 0.1049], ["Ga", 0.8333, 0.1667, 0.1049], ["N", 0.1667, 0.6667, 0.1178], ["N", 0.3333, 1.0, 0.1178], ["N", 0.1667, 0.1667, 0.1178], ["N", 0.3333, 0.5, 0.1178], ["N", 0.5, 0.8333, 0.1178], ["N", 0.5, 0.3333, 0.1178], ["N", 0.6667, 0.6667, 0.1178], ["N", 0.8333, 1.0, 0.1178], ["N", 0.6667, 0.1667, 0.1178], ["N", 0.8333, 0.5, 0.1178], ["N", 0.0, 0.8333, 0.1178], ["N", 1.0, 0.3333, 0.1178], ["Ga", 0.1667, 0.6667, 0.1573], ["Ga", 0.3333, 1.0, 0.1573], ["Ga", 0.1667, 0.1667, 0.1573], ["Ga", 0.3333, 0.5, 0.1573], ["Ga", 0.5, 0.8333, 0.1573], ["Ga", 0.5, 0.3333, 0.1573], ["Ga", 0.6667, 0.6667, 0.1573], ["Ga", 0.8333, 1.0, 0.1573], ["Ga", 0.6667, 0.1667, 0.1573], ["Ga", 0.8333, 0.5, 0.1573], ["Ga", 0.0, 0.8333, 0.1573], ["Ga", 1.0, 0.3333, 0.1573], ["N", 0.0, 0.5, 0.1703], ["N", 0.1667, 0.8333, 0.1703], ["N", 0.0, 0.0, 0.1703], ["N", 0.1667, 0.3333, 0.1703], ["N", 0.3333, 0.6667, 0.1703], ["N", 0.3333, 0.1667, 0.1703], ["N", 0.5, 0.5, 0.1703], ["N", 0.6667, 0.8333, 0.1703], ["N", 0.5, 0.0, 0.1703], ["N", 0.6667, 0.3333, 0.1703], ["N", 0.8333, 0.6667, 0.1703], ["N", 0.8333, 0.1667, 0.1703], ["Ga", 0.0, 0.5, 0.2098], ["Ga", 0.1667, 0.8333, 0.2098], ["Ga", 0.0, 0.0, 0.2098], ["Ga", 0.1667, 0.3333, 0.2098], ["Ga", 0.3333, 0.6667, 0.2098], ["Ga", 0.3333, 0.1667, 0.2098], ["Ga", 0.5, 0.5, 0.2098], ["Ga", 0.6667, 0.8333, 0.2098], ["Ga", 0.5, 0.0, 0.2098], ["Ga", 0.6667, 0.3333, 0.2098], ["Ga", 0.8333, 0.6667, 0.2098], ["Ga", 0.8333, 0.1667, 0.2098], ["N", 0.1667, 0.6667, 0.2227], ["N", 0.3333, 1.0, 0.2227], ["N", 0.1667, 0.1667, 0.2227], ["N", 0.3333, 0.5, 0.2227], ["N", 0.5, 0.8333, 0.2227], ["N", 0.5, 0.3333, 0.2227], ["N", 0.6667, 0.6667, 0.2227], ["N", 0.8333, 1.0, 0.2227], ["N", 0.6667, 0.1667, 0.2227], ["N", 0.8333, 0.5, 0.2227], ["N", 0.0, 0.8333, 0.2227], ["N", 1.0, 0.3333, 0.2227], ["H", 0.3333, 1.0, 0.2433], ["H", 0.1667, 0.1667, 0.2433], ["H", 0.3333, 0.5, 0.2433], ["H", 0.5, 0.8333, 0.2433], ["H", 0.6667, 0.6667, 0.2433], ["H", 0.6667, 0.1667, 0.2433], ["H", 0.8333, 0.5, 0.2433], ["H", 0.0, 0.8333, 0.2433], ["H", 1.0, 0.3333, 0.2433], ["Si", 0.3086, 0.4769, 0.9527], ["Si", 0.0042, 0.1529, 0.7697], ["O", 0.3708, 0.5134, 0.7728], ["O", 0.9473, 0.9304, 0.6063], ["O", 0.648, 0.4457, 0.8605], ["O", 0.5418, 0.2469, 0.7021], ["O", 0.4127, 0.2652, 0.7628], ["O", 0.4427, 0.4368, 0.8285], ["O", 0.8611, 0.1644, 0.9613], ["O", 0.8961, 0.9779, 0.7659], ["Sn", 0.8064, 0.384, 0.879], ["Sn", 0.1812, 0.6824, 0.9438], ["O", 0.8925, 0.7379, 0.8691], ["Sn", 0.0957, 0.3515, 0.9015], ["O", 0.3791, 0.7297, 0.6915], ["O", 0.7684, 0.2081, 0.7331], ["Sn", 0.4283, 0.5836, 0.8093], ["O", 0.9694, 0.9964, 0.9616], ["O", 0.4812, 0.9607, 0.6015], ["O", 0.6563, 0.9658, 0.8458], ["O", 0.903, 0.4914, 0.7025], ["Si", 0.477, 0.3872, 0.8566], ["O", 0.1404, 0.2669, 0.8709], ["O", 0.8131, 0.3787, 0.7971], ["O", 0.2977, 0.0711, 0.8017], ["O", 0.4053, 0.2257, 0.6037], ["O", 0.0098, 0.2098, 0.7393], ["Sn", 0.7214, 0.3402, 0.7183], ["O", 0.8193, 0.2277, 0.8343], ["O", 0.9395, 0.3848, 0.9069], ["O", 0.305, 0.6269, 0.9631], ["Si", 0.0407, 0.5766, 0.725], ["O", 0.1923, 0.442, 0.6627], ["O", 0.7966, 0.9977, 0.7176], ["O", 0.5285, 0.0976, 0.8302], ["O", 0.835, 0.2001, 0.6037], ["O", 0.6763, 0.8223, 0.6014], ["Si", 0.6628, 0.1162, 0.8462], ["O", 0.3264, 0.677, 0.6047], ["O", 0.6863, 0.4574, 0.7432], ["O", 0.6721, 0.1851, 0.876], ["O", 0.4934, 0.0074, 0.9654], ["Sn", 0.7515, 0.7779, 0.7878], ["O", 0.966, 0.4802, 0.6019], ["O", 0.278, 0.4777, 0.9206], ["O", 0.7679, 0.9561, 0.9255], ["O", 0.7204, 0.7108, 0.642], ["Sn", 0.01, 0.4364, 0.6737], ["O", 0.2199, 0.8543, 0.9643], ["O", 0.2013, 0.5502, 0.8798], ["Si", 0.8448, 0.3396, 0.6154], ["O", 0.3082, 0.9236, 0.8702], ["O", 0.4507, 0.5579, 0.6552], ["O", 0.501, 0.1554, 0.6455], ["Sn", 0.3349, 0.0524, 0.8395], ["O", 0.8554, 0.3607, 0.6477], ["O", 0.9297, 0.2107, 0.7894], ["O", 0.2262, 0.1038, 0.6934], ["O", 0.5824, 0.77, 0.8013], ["Sn", 0.707, 0.6203, 0.8848], ["Si", 0.8394, 0.8998, 0.7345], ["Si", 0.579, 0.5644, 0.636], ["O", 0.2024, 0.831, 0.6034], ["O", 0.9644, 0.5265, 0.7538], ["Si", 0.2812, 0.7731, 0.6743], ["O", 0.9281, 0.2458, 0.6903], ["O", 0.1427, 0.7584, 0.8282], ["O", 0.608, 0.7866, 0.9624], ["Si", 0.7468, 0.891, 0.8511], ["O", 0.331, 0.1312, 0.9641], ["O", 0.1699, 0.349, 0.965], ["Sn", 0.9856, 0.795, 0.8343], ["O", 0.3829, 0.223, 0.8611], ["O", 0.7957, 0.655, 0.6], ["O", 0.683, 0.6861, 0.9196], ["O", 0.119, 0.9948, 0.8452], ["O", 0.7683, 0.4957, 0.9071], ["O", 0.1518, 0.1765, 0.7795], ["O", 0.8666, 0.9829, 0.8723], ["Sn", 0.1495, 0.9312, 0.7169], ["Si", 0.2725, 0.1315, 0.7743], ["O", 0.1245, 0.6486, 0.6682], ["O", 0.7159, 0.7545, 0.7471], ["Sn", 0.8169, 0.5293, 0.7769], ["Si", 0.3415, 0.8351, 0.614], ["Sn", 0.0652, 0.0685, 0.8797], ["O", 0.4961, 0.7626, 0.9119], ["O", 0.359, 0.8384, 0.6461], ["Si", 0.8782, 0.169, 0.7187], ["O", 0.072, 0.4399, 0.8163], ["O", 0.4667, 0.4852, 0.8814], ["Si", 0.363, 0.0141, 0.9534], ["O", 0.1332, 0.5061, 0.7137], ["O", 0.1708, 0.35, 0.6049], ["Sn", 0.3253, 0.5351, 0.6952], ["O", 0.6294, 0.7336, 0.8628], ["O", 0.8462, 0.6717, 0.9631], ["O", 0.3505, 0.6462, 0.8392], ["O", 0.2155, 0.0063, 0.7524], ["Sn", 0.3024, 0.5057, 0.6256], ["O", 0.6464, 0.5554, 0.7853], ["O", 0.9525, 0.8792, 0.7185], ["O", 0.1322, 0.9708, 0.9023], ["Sn", 0.3958, 0.1195, 0.6783], ["Si", 0.6392, 0.799, 0.9305], ["Sn", 0.8125, 0.5024, 0.9458], ["Si", 0.7966, 0.7924, 0.6127], ["Sn", 0.4978, 0.4622, 0.7537], ["O", 0.1612, 0.7458, 0.9088], ["Si", 0.5359, 0.2775, 0.6234], ["O", 0.6789, 0.3335, 0.9631], ["O", 0.5793, 0.4192, 0.6411], ["O", 0.3, 0.9165, 0.6897], ["Sn", 0.1359, 0.5897, 0.8439], ["O", 0.9079, 0.7239, 0.795], ["O", 0.4511, 0.4887, 0.9627], ["Si", 0.9034, 0.0695, 0.943], ["O", 0.3639, 0.998, 0.9213], ["O", 0.8311, 0.866, 0.8252], ["O", 0.4339, 0.4776, 0.7163], ["O", 0.6815, 0.3187, 0.6056], ["Si", 0.9127, 0.3209, 0.8089], ["O", 0.4894, 0.5333, 0.6066], ["O", 0.1168, 0.7409, 0.7224], ["O", 0.0051, 0.5337, 0.9604], ["Si", 0.2409, 0.9144, 0.8994], ["O", 0.0181, 0.1575, 0.9181], ["O", 0.937, 0.5202, 0.8537], ["Sn", 0.4143, 0.636, 0.8805]]}, "definitions": "The barrier for holes is the channel's valence edge less the insulator's, and that for electrons is the insulator's conduction edge less the channel's. By our own rule, the glass's valence edge passes over one filled level for every 20 anions, which in oxides usually puts it 0.2 to 0.7 eV under the highest, and with nitrogen can put it further. Its conduction edge passes over up to as many empty levels that are spread over fewer than ten atoms.", "notes_on_the_results": {"known_limit": "Against 12 measured cases on GaN and SiC, ten of this method's conduction edges were within about 0.8 eV, as often high as low. MgO's was about 3 eV too low, and that of an oxide of Al and Ti 1.5 eV too high. So a change in the barrier for electrons between insulators was no better than predicting none. "}, "run_times": ["r²SCAN and HSE06 on the channel's crystal (4 atoms): 11 s on 16 vCPUs (Intel Xeon).", "melt, quench and vibrations of the glass with PET-MAD, 6 runs (114 atoms): 2,376 to 2,597 s each on 4 vCPUs (AMD EPYC).", "r²SCAN relaxation of the glass in the DFT code, 6 runs (114 atoms): 171 to 1,532 s each on 16 vCPUs (AMD EPYC, Intel Xeon).", "levels of the glass in the DFT code, once with HSE06 and twice with dielectric-dependent PBE0, 6 runs (114 atoms): 334 to 746 s each on 16 vCPUs (AMD EPYC, Intel Xeon).", "melt and quench of the insulator on the channel with PET-MAD, 10 runs (297 atoms): 1,121 to 2,163 s each on 16 vCPUs (AMD EPYC, Intel Xeon).", "r²SCAN relaxation of the stack in the DFT code, 10 runs (387 atoms): 401 to 1,126 s each on 16 vCPUs (AMD EPYC, Intel Xeon)."]}